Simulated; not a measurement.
{"formula": "SrGeRuO6", "space_group": "P-31c", "property": "band gap", "method": {"name": "HSE06, without phonons or spin–orbit coupling", "program": "dft", "known_error": "In our one test on a magnet of a 4d or 5d metal HSE06's gap was about 2 eV wider than the measured one, and in 44 magnetic insulators of 3d metals it missed by 0.7 eV on average."}, "notes": ["Whether the gap is direct is judged in the zone of the magnetic cell, which is twice as large as the crystal's primitive cell and folds its bands.", "The remaining notes are on the crystal's structure and ground state.", "r²SCAN can choose the wrong magnetic order, or give one to a crystal that really has none."], "caution": "Some of these results are doubtful; see the notes after them.", "structure": {"cell": {"a": 5.073, "c": 10.736}, "sites": [["Sr", "2b", 0, 0, 0], ["Ge", "2c", "1/3", "2/3", 0.25], ["Ru", "2d", "2/3", "1/3", 0.25], ["O", "12i", 0.0026, 0.3878, 0.1505]], "relaxed_in": "r²SCAN", "starting_structure": "a calculated one from the Alexandria database"}, "values": {"band_gap_eV": 1.71, "gap_type": "indirect, but nearly direct", "least_direct_gap_eV": 1.73}, "ground_state": {"method": "r²SCAN", "program": "dft", "energy_above_hull_meV_per_atom": 52, "band_gap_eV": 0.49, "magnetic_order": "antiferromagnetic"}, "notes_on_the_results": {"notes": ["HSE06 can hold up moments and open a false gap in a compound of a 4d or 5d metal that is really a metal, as many ruthenates and molybdates are.", "The remaining notes are on the crystal's structure and ground state.", "A distortion to a lower symmetry strains the crystal by up to 2.6% and shifts atoms by up to 0.09 Å, which is averaged out in the structure that is given.", "The ground state leaves out spin–orbit coupling, which is strong on Ru, and can change or remove the moments, and with them the order and any gap."]}, "run_times": {"this_property": ["HSE06 single point with band energies (36 atoms, 20 k-points, bands at 9 k-points, spin-polarised): 1.7 min on 32 vCPUs (AMD EPYC)."]}}